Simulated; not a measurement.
{"formula": "W2MnFe5B2", "space_group": "P4/mbm", "property": "Bader charges", "method": {"name": "r²SCAN, with Bader's analysis of the density", "program": "our DFT code", "known_error": "In our tests on over 100 crystals, our DFT code's and VASP's mean charges of an element differed by 0.01 e in the median, and by about 0.3 e at most, in perchlorates, where our DFT code's match a calculation with all the electrons."}, "notes": ["Sites are numbered by element in the order of the structure's list, and are given only where an element's atoms differ by 0.05 e or more.", "A Bader charge is not an oxidation state: in a salt it's usually smaller, and in an alloy it also counts how the atoms share the space.", "Our own script averages the atoms' charges, and gives any maximum of the density on a bond between two like atoms of a non-metal or metalloid to those atoms.", "Electrons between the atoms, as in an electride, count as an atom's unless the density has a maximum there.", "The values leave out spin–orbit coupling.", "The remaining notes are on the crystal's structure and ground state.", "r²SCAN puts the magnetic metals Cr, Fe and Co too low in energy beside many of their compounds, so one that has been made can seem unstable, most of all where that element is among its competing phases.", "r²SCAN can give a metal moments that are too large, or that the real one lacks, and can choose the wrong order."], "caution": "The crystal's structure or ground state is in some doubt; see the notes after the results.", "structure": {"cell": {"a": 8.426, "c": 2.987}, "sites": [["W", "4g", 0.1779, 0.6779, 0], ["Mn", "2a", 0, 0, 0], ["Fe", "2c", 0, 0.5, 0.5], ["Fe", "8j", 0.0678, 0.217, 0.5], ["B", "4g", 0.3792, 0.8792, 0]], "relaxed_in": "r²SCAN", "starting_structure": "a calculated one from the Alexandria database"}, "values": {"mean_charges_e": {"W": 0.71, "Mn": 0.33, "Fe": -0.06, "B": -0.72}, "charges_of_unlike_sites_e": {"Fe1": -0.02, "Fe2": -0.07}, "mean_basin_volumes_Å3": {"W": 14.1, "Mn": 10.6, "Fe": 10.3, "B": 7.8}}, "ground_state": {"method": "r²SCAN", "program": "our DFT code", "energy_above_hull_meV_per_atom": 179, "magnetic_order": "ferrimagnetic", "kind_of_order_is_decided_in_this_method": false}, "notes_on_the_results": {"notes": ["The remaining notes are on the crystal's structure and ground state.", "The magnetic order is undecided, since the lowest states are too close to rank with confidence.", "A non-collinear magnetic order, of which none was calculated, is likely to be lower."]}, "run_times": {"this_property": ["Our DFT code, r²SCAN single point with Bader charges (20 atoms, 396 k-points, spin-polarised): 2.9 min on 16 vCPUs (Intel Xeon)."]}}